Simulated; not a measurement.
{"formula": "PdNb3S6", "space_group": "P6_322", "property": "electric field gradients and quadrupole couplings", "method": {"name": "r²SCAN", "program": "dft", "known_error": "In our tests on 74 crystals, none a known magnet or with a U, 83 quadrupole couplings lay typically 10% from the measured ones, but small ones can be far off, and in four salts with nearly degenerate d orbitals Fe's Mössbauer splittings were mostly 1.6 to 3 times too large."}, "notes": ["The gradients are for atoms at rest. Vzz is the tensor's principal value of largest size. A coupling is the size of eQVzz/h, for the isotope's tabulated quadrupole moment Q (Stone, IAEA, INDC(NDS)-0833, 2021). A site's number counts its element's sites in the structure's order.", "The gradients are those of the magnetic state, whose order, uneven filling of the orbitals or slight distortion can give a site a gradient or an asymmetry that the structure's symmetry forbids. Where it makes a site's atoms differ, the largest is given. An NQR line leaves out the hyperfine field of that order, which would split it."], "caution": "Some of these results are doubtful; see the notes after them.", "values": {"sites": {"Pd": {"Vzz_1e21_V_per_m2": null}, "Nb1": {"Vzz_1e21_V_per_m2": -2.09, "asymmetry": 0.0, "Vzz_axis": "along c", "isotope": "93Nb", "quadrupole_coupling_size_MHz": 16.2, "highest_NQR_line_MHz": 2.7}, "Nb2": {"Vzz_1e21_V_per_m2": -2.51, "asymmetry": 0.0, "Vzz_axis": "along c", "isotope": "93Nb", "quadrupole_coupling_size_MHz": 19.4, "highest_NQR_line_MHz": 3.24}, "S": {"Vzz_1e21_V_per_m2": 5.82, "asymmetry": 0.45, "isotope": "33S", "quadrupole_coupling_size_MHz": 9.77, "highest_NQR_line_MHz": 5.05}}}, "structure": {"cell": {"a": 5.83, "c": 12.343}, "sites": [["Pd", "2c", "1/3", "2/3", 0.25], ["Nb", "2a", 0, 0, 0], ["Nb", "4f", "1/3", "2/3", 0.5023], ["S", "12i", 0.0047, 0.3331, 0.6255]], "relaxed_in": "r²SCAN", "starting_structure": "a calculated one from the Open Quantum Materials Database"}, "ground_state": {"method": "r²SCAN", "program": "dft", "energy_above_hull_meV_per_atom": 5, "magnetic_order": "antiferromagnetic", "kind_of_order_is_decided_in_this_method": false}, "notes_on_the_results": {"notes": ["In 10²¹ V/m², Vzz comes out as −0.82 (asymmetry 0.00) at Pd. That isn't given as a value, since it's what is left of large parts that cancel, on which our codes have disagreed.", "By Löwdin's projections, Nb1's d orbitals hold 4.14 electrons, and dxy + dx²−y² − (dxz + dyz)/2 − dz² is +0.16, with z along the axis of Vzz; Nb2's d orbitals hold 4.13 electrons, and dxy + dx²−y² − (dxz + dyz)/2 − dz² is +0.10, with z along the axis of Vzz. These counts move charge from anions to cations, so they compare only between sites with like neighbours, and to about 0.03 electron. A positive imbalance makes Vzz more positive, but uneven p orbitals, which aren't counted, often outweigh it.", "At S, a coarser mesh of k-points may change the gradient by up to a quarter, or by 0.04 × 10²¹ V/m² where it is small.", "The remaining notes are on the crystal's structure and ground state.", "The magnetic order is undecided, since the lowest states are too close to rank with confidence. Only some starts reach its moments, and DFT often gives such a metal moments that the real one lacks, so this one's may not be real."]}, "run_times": {"this_property": ["r²SCAN single point with electric field gradients, 2 runs (40 atoms, spin-polarised): 2.0 min (98 k-points) and 2.4 min (243 k-points) on 16 vCPUs (AMD EPYC).", "r²SCAN single point (40 atoms, 162 k-points, spin-polarised): 2.6 min on 16 vCPUs (AMD EPYC).", "Together these used 1.9 vCPU-hours."]}}